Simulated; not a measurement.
{"formula": "BiAlV2O8", "space_group": "P-3m1", "property": "elastic stiffness", "method": {"name": "r²SCAN, from the stresses under strains of about 1% with the atoms relaxed, at 0 K", "program": "dft", "known_error": "In our tests of r²SCAN on semiconductors and insulators without moments, the bulk modulus was typically 6% from the measured one (167 crystals), and the shear modulus 4%, mostly too high (57)."}, "notes": ["The constants are the independent ones, in Voigt's notation, with x along a and y in the plane of a and b.", "The first three moduli are a polycrystal's, as Hill's means of Reuss's and Voigt's bounds, and they give the sound speeds and the Debye temperature. The hydrostatic bulk modulus is a single crystal's, in the limit of zero pressure. The minimum conductivity is Cahill's estimate of what vibrations alone would carry in the same solid fully disordered, at high temperature, and isn't the crystal's.", "An elastically stable crystal can still have unstable vibrations.", "The values leave out spin–orbit coupling.", "The remaining notes are on the crystal's structure and ground state.", "With spin–orbit coupling a gap in r²SCAN is usually too narrow, so it needn't be nearer the real one than the gap without."], "values": {"bulk_modulus_GPa": 118, "shear_modulus_GPa": 39.6, "young_modulus_GPa": 107, "poisson_ratio": 0.35, "elastically_stable": true, "elastic_constants_GPa": {"C11": 184, "C12": 98.8, "C13": 76.2, "C33": 192, "C44": 31.3, "C14": 7.9}, "density_g_per_cm3": 4.85, "hydrostatic_bulk_modulus_GPa": 118, "bulk_modulus_bounds_GPa": [118, 118], "shear_modulus_bounds_GPa": [37.6, 41.6], "universal_anisotropy_index": 0.54, "bulk_over_shear_modulus": 2.98, "young_moduli_along_x_y_z_GPa": [119, 119, 151], "linear_compressibilities_along_x_y_z_per_TPa": [2.72, 2.72, 3.05], "longitudinal_sound_speed_km_per_s": 5.94, "transverse_sound_speed_km_per_s": 2.86, "mean_sound_speed_km_per_s": 3.21, "debye_temperature_K": 404, "minimum_lattice_thermal_conductivity_W_per_m_K": 1.2}, "structure": {"cell": {"a": 5.452, "c": 6.202}, "sites": [["Bi", "1a", 0, 0, 0], ["Al", "1b", 0, 0, 0.5], ["V", "2d", "1/3", "2/3", 0.232], ["O", "2d", "1/3", "2/3", 0.969], ["O", "6i", 0.1564, 0.8436, 0.3095]], "relaxed_in": "r²SCAN", "starting_structure": "a calculated one from the Alexandria database"}, "ground_state": {"method": "r²SCAN", "program": "dft", "energy_above_hull_meV_per_atom": 74, "magnetic_order": "none"}, "notes_on_the_results": {"notes": ["The remaining notes are on the crystal's structure and ground state.", "Without spin–orbit coupling, a wide gap in r²SCAN of an oxide of Bi is typically within about 10% of the measured edge of absorption."]}, "run_times": {"this_property": ["r²SCAN relaxation in a fixed cell for the elastic constants, 4 runs (12 atoms, 135 k-points): from 10 s (4 steps) to 13 s (6 steps) on 16 vCPUs (AMD EPYC), summing to 47 s.", "r²SCAN relaxation in a fixed cell for the elastic constants (12 atoms, 135 k-points, 3 steps): 14 s on 4 vCPUs (AMD EPYC).", "Together these used 13 vCPU-minutes."]}}